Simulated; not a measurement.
{"formula": "HfTiS6", "space_group": "Pm", "property": "Seebeck coefficient against doping and temperature", "of": {"carriers": "electrons"}, "method": {"name": "Boltzmann equation at a constant relaxation time, on r²SCAN's bands with spin–orbit coupling and without rVV10", "program": "The DFT code and BoltzTraP2 26.3.1", "known_error": "In our tests on 18 doped crystals with gaps under 1 eV in r²SCAN, it missed 76 measured coefficients by 24 μV/K in the median, and nine in ten by under 100. Our checks add no k-points between the lines that a note describes, so a value can occasionally be off by several times what they show, above all where many bands cross near an edge, as in a supercell."}, "notes": ["Each mass is that of one parabolic band with as many electrons and the same conductivity or Seebeck coefficient. Those are of the electrons alone, and count the undoped crystal's own among them.", "While one sign of carrier conducts, the coefficient depends on how the relaxation time changes with energy, and not on its length. The second set of values has scattering in proportion to the density of states, which in doped crystals missed measurements by more, nearly always falling short, and sometimes had the wrong sign.", "The highest power factor is sought among the dopings of 10¹⁷ to 10²¹ per cm³ that give the coefficient the carriers' own sign, and leave the Fermi level within 0.5 eV of the gap.", "Doping only moves the Fermi level in the static crystal's bands, which is crude at 10²¹ per cm³. Phonon drag and polarons are left out, and whether the crystal can be so doped or so heated isn't calculated."], "caution": "Some of these results are doubtful; see the notes after them.", "values": {"net_doping_per_cm3": [1e+18, 1e+19, 1e+20, 1e+21], "seebeck_coefficient_microvolt_per_K": {"300 K": [-557, -360, -172, -45], "600 K": [-634, -440, -246, -79], "900 K": [-143, -454, -288, -106]}, "seebeck_coefficient_with_scattering_by_density_of_states_microvolt_per_K": {"300 K": [-510, -314, -137, -14], "600 K": [-593, -399, -206, -57], "900 K": [-237, -427, -253, -86]}, "seebeck_coefficient_by_axis_microvolt_per_K": {"best conducting": {"300 K": [-562, -365, -177, -50], "600 K": [-642, -447, -252, -84], "900 K": [-232, -467, -294, -107]}, "second": {"300 K": [-544, -347, -158, 12], "600 K": [-592, -407, -210, -15], "900 K": [195, -368, -249, -84]}, "third": {"300 K": [-492, -293, -93, -1], "600 K": [-543, -352, -153, -20], "900 K": [233, -326, -202, -65]}}, "conductivity_over_relaxation_time_1e18_per_ohm_m_s": {"300 K": [0.028, 0.28, 2.7, 20], "600 K": [0.025, 0.25, 2.4, 19], "900 K": [0.069, 0.23, 2.1, 18]}, "conductivity_over_relaxation_time_by_axis_1e18_per_ohm_m_s": {"best conducting": {"300 K": [0.069, 0.69, 6.7, 56], "600 K": [0.064, 0.63, 6.2, 53], "900 K": [0.16, 0.6, 5.7, 49]}, "second": {"300 K": [0.013, 0.13, 1.2, 5.0], "600 K": [0.01, 0.099, 0.92, 4.2], "900 K": [0.04, 0.079, 0.69, 3.9]}, "third": {"300 K": [0.0025, 0.025, 0.18, 0.19], "600 K": [0.0012, 0.012, 0.094, 0.22], "900 K": [0.0034, 0.0073, 0.059, 0.22]}}, "undoped_seebeck_coefficient_microvolt_per_K": {"600 K": 47, "900 K": 50}, "undoped_seebeck_coefficient_with_scattering_by_density_of_states_microvolt_per_K": {"600 K": -57, "900 K": -76}, "undoped_seebeck_coefficient_by_axis_microvolt_per_K": {"best conducting": {"600 K": -148, "900 K": -48}, "second": {"600 K": 492, "900 K": 342}, "third": {"600 K": 282, "900 K": 396}}, "undoped_conductivity_over_relaxation_time_1e18_per_ohm_m_s": {"600 K": 0.0024, "900 K": 0.066}, "undoped_conductivity_over_relaxation_time_by_axis_1e18_per_ohm_m_s": {"best conducting": {"600 K": 0.005, "900 K": 0.15}, "second": {"600 K": 0.0021, "900 K": 0.045}, "third": {"600 K": 0.00015, "900 K": 0.0038}}, "undoped_carriers_of_each_sign_per_cm3": {"600 K": 4.7e+16, "900 K": 1.5e+18}, "fermi_level_above_the_conduction_band_bottom_eV": {"300 K": [-0.1, -0.04, 0.03, 0.2], "600 K": [-0.26, -0.14, -0.02, 0.19], "900 K": [-0.39, -0.26, -0.08, 0.17]}, "conductivity_mass_in_electron_masses": {"300 K": [1.0, 1.0, 1.0, 1.4], "600 K": [1.1, 1.1, 1.2, 1.5], "900 K": [1.3, 1.3, 1.3, 1.6]}, "seebeck_mass_in_electron_masses": {"300 K": [1.6, 1.6, 1.6, 1.5], "600 K": [1.5, 1.5, 1.5, 1.4], "900 K": [1.4, 1.4, 1.4, 1.3]}, "highest_power_factor_over_relaxation_time_1e10_W_per_m_K2_s": {"300 K": 8.2, "600 K": 17, "900 K": 24}, "doping_at_that_power_factor_per_cm3": {"300 K": 1e+20, "600 K": 3e+20, "900 K": 4e+20}, "seebeck_coefficient_at_that_power_factor_microvolt_per_K": {"300 K": -155, "600 K": -164, "900 K": -172}, "gap_of_these_bands_eV": 0.85}, "structure": {"cell": {"a": 5.057, "b": 3.504, "c": 8.9, "beta": 97.42}, "sites": [["Hf", "1a", 0, 0, 0], ["Ti", "1b", 0.4307, 0.5, 0.693], ["S", "1a", 0.1906, 0, 0.5274], ["S", "1a", 0.4762, 0, 0.8937], ["S", "1a", 0.5918, 0, 0.525], ["S", "1b", 0.2493, 0.5, 0.1775], ["S", "1b", 0.8384, 0.5, 0.1812], ["S", "1b", 0.952, 0.5, 0.7899]], "relaxed_in": "r²SCAN+rVV10", "starting_structure": "a calculated one from the Open Quantum Materials Database"}, "ground_state": {"method": "r²SCAN+rVV10", "program": "dft", "energy_above_hull_meV_per_atom": 11, "magnetic_order": "none"}, "notes_on_the_results": {"notes": ["The undoped crystal's own electrons and holes change the coefficient by 10 μV/K or more up to 10¹⁹ per cm³ at 900 K, and the second set's often at heavier doping and lower temperature too. Those values hang on the gap, and on giving electrons and holes the same relaxation time. r²SCAN usually makes a gap too narrow. HSE06 gives these bands a gap of 1.46 eV.", "The bands have a gap of 0.85 eV, against a gap of 0.86 eV without spin–orbit coupling.", "Within 0.3 eV of their bottom, the conduction bands have minima at the zone-boundary point k = (0, 0, 0.5) (one valley). Here k is in the reciprocal axes of the conventional cell. Valleys with a barrier of under 15 meV between them count as one. Where two bands cross, the interpolation can make the crossing look like a valley.", "The sums count the calculated bands' states within 1.2 eV of the band edges, with BoltzTraP2's limit on the Fermi function's argument (fd._FD_XMAX) set to 60. For the second set, our script finds the mean squared velocity at each energy in bins of 0.005 meV, on up to eight randomly shifted k-meshes.", "BoltzTraP2 interpolated the bands from 759 k-points that symmetry leaves distinct, and misses further points near the edges by about 1 meV. The crystal's lattice planes lie up to 8.8 Å apart, so each k-point near a band edge was put on a line of 12 across the zone, at right angles to those planes. As a check, the sums were repeated with lines of half as many, and with a Fourier series that is smoother from one line to the next, each time with other random shifts. That changes the given tables of Seebeck coefficients and conductivities by 5% or less, with a coefficient's size taken as at least 86 μV/K and at most 500.", "The undoped values hang on the gap, and the coefficient above all on the assumption that electrons and holes have the same relaxation time. At 600 and 900 K the two sets disagree even in its sign, so the bands alone don't settle it. At 600 K they hold only for a perfect crystal, since a real one's defects can outnumber so few carriers. At 300 K so few carriers cross the gap that they aren't given.", "The values without an axis are for grains of all orientations side by side. In so low a symmetry the axes are the conductivity's principal ones, which are found anew at each doping and temperature. It can conduct under 5% as well along the third as it does at best, so the coefficient there is of little use, and a few carriers of the other sign can set it.", "The remaining notes are on the crystal's structure and ground state.", "At its size, the gap in r²SCAN+rVV10 is typically 20 to 40% too narrow, by our tests, and can be under half the real one."]}, "run_times": {"this_property": ["r²SCAN single point, 2 runs (8 atoms): 9 s (72 k-points) and 16 s (252 k-points) on 4 vCPUs (AMD EPYC).", "r²SCAN single point with band energies (8 atoms, 150 k-points, bands at 244 k-points): 11 s on 16 vCPUs (AMD EPYC).", "r²SCAN single point with band energies (8 atoms, 150 k-points, bands at 22 k-points): 13 s on 4 vCPUs (AMD EPYC).", "r²SCAN+SOC single point with band energies, 3 runs (8 atoms, 120 k-points): from 20 s (bands at 76 k-points) to 30 s (bands at 252 k-points) on 16 vCPUs (AMD EPYC), summing to 71 s.", "r²SCAN+SOC single point with band energies, 2 runs (8 atoms, 120 k-points, bands at 161 k-points): 90 s to 4.5 min each on 4 vCPUs (Intel Xeon).", "BoltzTraP2, band interpolation and Boltzmann transport, 3 runs (8 atoms, 20 bands): from 21 s (759 irreducible k-points) to 25 s (591 irreducible k-points) on 4 vCPUs (AMD EPYC), summing to 68 s.", "BoltzTraP2, band interpolation and search for valleys (8 atoms, 20 bands, 443 irreducible k-points): 5 s on 4 vCPUs (Intel Xeon).", "Together these used 53 vCPU-minutes."]}}